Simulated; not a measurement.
{"material": "amorphous Nb₀.₇Y₀.₃O₂.₂ on InGaAs₂", "family": "amorphous insulators on silicon, germanium and other cubic channels", "design": {"channel": "InGaAs2", "host": "Nb", "guest": "Y", "share": 0.3, "nitrogen": 0}, "what": "one periodic stack of amorphous Nb₀.₇Y₀.₃O₂.₂ and InGaAs₂(001), with two interfaces", "formula": "Ga24In24Nb28Y12As40O100", "method": "A stack is periodic, with two abrupt interfaces on InGaAs₂(001), and has no native oxide, interlayer, hydrogen or fixed charge. Both of the channel's faces end in Ga and In. The insulator has just enough extra anions to take the electrons of the faces' cut bonds. The channel is an unstrained, ordered cell of eight atoms, and not a random alloy. The insulator was melted and quenched between the faces by the learned potential PET-MAD, with every mass set to 25 u, under restraints that keep the channel whole, its back bonds free of anions, the anions apart and the film unpolarised. Then r²SCAN relaxed it for up to about eight steps at one k-point, with the channel's inner planes held, and lined up the two sides by the potentials at their atoms. The insulator's edges are medians over 6 cells of the glass alone, which PET-MAD quenched and r²SCAN relaxed. They are from PBE0 with 1/ε∞ of exact exchange, in one snapshot of PET-MAD's zero-point and 300 K vibrations. The channel's edges are HSE06's at r²SCAN's lattice, with the valence edge raised as spin–orbit coupling raises r²SCAN's. The code is our DFT code, but for the channel's lattice and spin–orbit shift and the glass's ε∞, which are VASP's.", "check_against_measurements": {"summary": "This method failed its check, against internal photoemission from one group on 12 channels and photoemission from seven groups on silicon. Between channels, a change in the insulator's conduction edge over the channel's valence edge was 0.68 eV off (root mean square), where 0.5 was allowed and predicting no change gives 0.70. A change of insulator was 0.69 eV off for electrons, against 0.64, and 0.87 for holes, against 0.92. Without silica, both were about twice as far off as predicting no change. Against internal photoemission, the conduction edges of insulators other than silica lay 0.5 eV too low on silicon, on average, and 0.5 eV too high on germanium. Barriers for holes were 0.7 eV too high on average, and Al₂O₃'s and HfO₂'s on silicon 0.9 to 2.3 eV too high. Nine of the alloy channels weren't compared, SiGe among them. The channel's gap, which the barrier for electrons subtracts, is unchecked, as are the density, the permittivity and the bonds.", "properties": {}}, "caveats": ["The potential feels no long-range field, and it sets where the ions near the interface end up, and so the interface's dipole. Melting eight pairs again in r²SCAN moved their mean barriers by up to 0.7 eV, and the standard errors leave that out.", "A stack has a gap if r²SCAN gives it over 0.3 eV at its one k-point. The others are averaged in, and the mean is unsound if they are the majority.", "By our own rule, a cell is partly crystallised if its cations' strongest Bragg peak is over half a perfect crystal's. Glassy ones have 0.15 to 0.4 of it, and some lie between.", "The hybrid's gaps of these glasses can miss those of real films by about 2 eV either way. Silica's is 9.9 eV against a measured 8.9 (Afanas'ev and Stesmans, 2000)."], "this_stack": {"electron_barrier_ev": 1.807, "hole_barrier_ev": 3.042, "r2scan_gap_at_one_k_point_ev": 1.508}, "mean_of_all_stacks": {"electron_barrier_ev": 1.833, "hole_barrier_ev": 3.016, "percent_with_a_gap": 100.0}, "partly_crystallised": false, "strongest_bragg_peak_of_the_cations": 0.299, "mean_atom_of_the_channel_faces": {"bonds_to_insulator_anions": 2.062, "bonds_to_insulator_cations": 0.062, "bonds_along_the_face": 0.0, "share_with_under_four_bonds": 0.062}, "largest_force_left_ev_angstrom": 0.19, "quench_ps": 14.1, "structure_from_learned_potential": {"lattice_angstrom": [[11.782, 0.0, 0.0], [0.0, 11.782, 0.0], [0.0, 0.0, 34.471]], "sites_fractional": [["Ga", 0.9843, 0.972, 0.4217], ["In", 0.2769, 0.2614, 0.4304], ["Ga", 0.0238, 0.5361, 0.4278], ["In", 0.2471, 0.7453, 0.4307], ["Ga", 0.4597, 0.9804, 0.4234], ["In", 0.76, 0.2512, 0.4292], ["Ga", 0.4961, 0.4818, 0.4228], ["In", 0.758, 0.7823, 0.4346], ["As", 0.1156, 0.3743, 0.3914], ["As", 0.3813, 0.1288, 0.3817], ["As", 0.1132, 0.8569, 0.3819], ["As", 0.3872, 0.6245, 0.3868], ["As", 0.623, 0.3659, 0.383], ["As", 0.8847, 0.124, 0.3846], ["As", 0.6087, 0.8733, 0.3869], ["As", 0.8807, 0.6364, 0.3872], ["Ga", 0.0006, 0.2516, 0.3434], ["In", 0.2432, 0.994, 0.3424], ["Ga", 0.9949, 0.745, 0.3403], ["In", 0.2487, 0.498, 0.3442], ["Ga", 0.5021, 0.2482, 0.3402], ["In", 0.7449, 0.9987, 0.343], ["Ga", 0.5, 0.7472, 0.3425], ["In", 0.7553, 0.504, 0.3428], ["As", 0.1151, 0.125, 0.2991], ["As", 0.385, 0.375, 0.2991], ["As", 0.1151, 0.625, 0.2991], ["As", 0.385, 0.875, 0.2991], ["As", 0.6151, 0.125, 0.2991], ["As", 0.885, 0.375, 0.2991], ["As", 0.6151, 0.625, 0.2991], ["As", 0.885, 0.875, 0.2991], ["Ga", 0.0, 0.0, 0.2563], ["In", 0.25, 0.25, 0.2563], ["Ga", 0.0, 0.5, 0.2563], ["In", 0.25, 0.75, 0.2563], ["Ga", 0.5, 0.0, 0.2563], ["In", 0.75, 0.25, 0.2563], ["Ga", 0.5, 0.5, 0.2563], ["In", 0.75, 0.75, 0.2563], ["As", 0.1151, 0.375, 0.2136], ["As", 0.385, 0.125, 0.2136], ["As", 0.1151, 0.875, 0.2136], ["As", 0.385, 0.625, 0.2136], ["As", 0.6151, 0.375, 0.2136], ["As", 0.885, 0.125, 0.2136], ["As", 0.6151, 0.875, 0.2136], ["As", 0.885, 0.625, 0.2136], ["Ga", 0.0, 0.25, 0.1709], ["In", 0.25, 0.0, 0.1709], ["Ga", 0.0, 0.75, 0.1709], ["In", 0.25, 0.5, 0.1709], ["Ga", 0.5, 0.25, 0.1709], ["In", 0.75, 0.0, 0.1709], ["Ga", 0.5, 0.75, 0.1709], ["In", 0.75, 0.5, 0.1709], ["As", 0.1151, 0.125, 0.1282], ["As", 0.385, 0.375, 0.1282], ["As", 0.1151, 0.625, 0.1282], ["As", 0.385, 0.875, 0.1282], ["As", 0.6151, 0.125, 0.1282], ["As", 0.885, 0.375, 0.1282], ["As", 0.6151, 0.625, 0.1282], ["As", 0.885, 0.875, 0.1282], ["Ga", 0.0003, 0.9943, 0.0843], ["In", 0.2482, 0.2536, 0.0839], ["Ga", 0.9963, 0.5001, 0.0833], ["In", 0.2454, 0.7583, 0.0873], ["Ga", 0.4975, 0.0013, 0.0842], ["In", 0.7467, 0.2541, 0.084], ["Ga", 0.5031, 0.4928, 0.0873], ["In", 0.7553, 0.7513, 0.0843], ["As", 0.1075, 0.3695, 0.0391], ["As", 0.3798, 0.1282, 0.0386], ["As", 0.1255, 0.8778, 0.0392], ["As", 0.3849, 0.6251, 0.052], ["As", 0.6061, 0.3752, 0.0402], ["As", 0.8776, 0.1153, 0.0438], ["As", 0.6203, 0.8822, 0.0424], ["As", 0.8988, 0.6394, 0.0386], ["Ga", 0.0031, 0.2143, 0.9993], ["In", 0.2296, 0.0267, 0.9926], ["Ga", 0.0422, 0.7495, 0.9885], ["In", 0.2351, 0.529, 0.0082], ["Ga", 0.5033, 0.2334, 0.9926], ["In", 0.7174, 0.0352, 0.9962], ["Ga", 0.5088, 0.734, 0.0099], ["In", 0.7341, 0.5289, 0.0073], ["Y", 0.572, 0.2423, 0.7846], ["O", 0.7981, 0.0078, 0.9408], ["O", 0.3055, 0.8064, 0.8979], ["O", 0.1385, 0.9386, 0.7889], ["O", 0.998, 0.1592, 0.6396], ["Y", 0.7816, 0.3222, 0.5412], ["O", 0.2858, 0.5557, 0.9008], ["O", 0.0736, 0.7378, 0.7773], ["Nb", 0.8536, 0.1612, 0.6169], ["O", 0.585, 0.9217, 0.945], ["Nb", 0.4464, 0.7155, 0.7311], ["O", 0.0196, 0.1275, 0.8081], ["Nb", 0.0655, 0.5169, 0.926], ["O", 0.7414, 0.8446, 0.8806], ["O", 0.7052, 0.6262, 0.8874], ["O", 0.4721, 0.5998, 0.842], ["O", 0.0423, 0.9224, 0.8551], ["O", 0.0798, 0.1036, 0.971], ["O", 0.9282, 0.5003, 0.47], ["O", 0.133, 0.6179, 0.4542], ["Nb", 0.8656, 0.5938, 0.5077], ["O", 0.5063, 0.2663, 0.6644], ["Nb", 0.754, 0.7209, 0.8413], ["Nb", 0.1603, 0.0509, 0.839], ["O", 0.6087, 0.0454, 0.7065], ["O", 0.1599, 0.8886, 0.7057], ["O", 0.9374, 0.5147, 0.956], ["O", 0.5495, 0.6201, 0.5908], ["O", 0.5322, 0.2097, 0.4815], ["O", 0.726, 0.116, 0.7875], ["O", 0.5066, 0.9086, 0.8779], ["O", 0.841, 0.0544, 0.8674], ["O", 0.601, 0.3314, 0.5445], ["O", 0.0082, 0.8475, 0.9509], ["O", 0.102, 0.0652, 0.5294], ["Y", 0.579, 0.6303, 0.5241], ["O", 0.4051, 0.8004, 0.9777], ["O", 0.7392, 0.2702, 0.6115], ["Nb", 0.68, 0.9705, 0.9049], ["O", 0.2707, 0.6785, 0.7247], ["O", 0.2075, 0.0522, 0.6112], ["O", 0.4628, 0.6641, 0.6769], ["O", 0.3567, 0.3443, 0.8731], ["O", 0.4244, 0.3962, 0.7927], ["O", 0.9065, 0.1833, 0.5673], ["O", 0.7399, 0.3039, 0.8996], ["Nb", 0.2079, 0.805, 0.7474], ["O", 0.4903, 0.6991, 0.9127], ["O", 0.8797, 0.9511, 0.7887], ["O", 0.3746, 0.4918, 0.9723], ["O", 0.5621, 0.8166, 0.7274], ["Y", 0.0765, 0.5926, 0.8241], ["O", 0.7559, 0.6944, 0.4891], ["O", 0.3337, 0.9974, 0.9436], ["O", 0.4003, 0.3802, 0.4492], ["O", 0.6988, 0.5872, 0.8128], ["O", 0.359, 0.8382, 0.7603], ["Y", 0.9857, 0.9994, 0.9217], ["O", 0.2351, 0.5526, 0.5576], ["O", 0.5834, 0.4895, 0.4703], ["O", 0.3969, 0.3791, 0.601], ["O", 0.3844, 0.8143, 0.6135], ["Nb", 0.3411, 0.4086, 0.9293], ["O", 0.5142, 0.4622, 0.9111], ["O", 0.6093, 0.6452, 0.9802], ["O", 0.9809, 0.6606, 0.5337], ["O", 0.1825, 0.3968, 0.9386], ["O", 0.4566, 0.1906, 0.7399], ["Y", 0.6827, 0.9361, 0.7587], ["Nb", 0.3427, 0.6708, 0.8717], ["Nb", 0.8463, 0.3767, 0.9287], ["O", 0.3722, 0.2917, 0.5218], ["Nb", 0.4753, 0.1366, 0.6904], ["O", 0.3122, 0.0019, 0.843], ["O", 0.1291, 0.6249, 0.9705], ["O", 0.5458, 0.0558, 0.6358], ["Nb", 0.8481, 0.3778, 0.7853], ["O", 0.179, 0.3213, 0.5643], ["O", 0.2913, 0.1381, 0.4759], ["Y", 0.5583, 0.2812, 0.8884], ["O", 0.7824, 0.2792, 0.4845], ["O", 0.1988, 0.35, 0.7642], ["O", 0.5033, 0.7977, 0.5423], ["O", 0.2462, 0.6846, 0.831], ["O", 0.7841, 0.0229, 0.6276], ["O", 0.6079, 0.0934, 0.8774], ["O", 0.9279, 0.5032, 0.7978], ["O", 0.6237, 0.821, 0.6384], ["O", 0.5447, 0.7502, 0.4696], ["Nb", 0.1047, 0.2323, 0.7662], ["Nb", 0.6728, 0.9563, 0.6627], ["O", 0.4646, 0.1902, 0.8349], ["O", 0.5996, 0.3798, 0.8344], ["Y", 0.16, 0.0452, 0.6731], ["Nb", 0.3078, 0.4136, 0.5597], ["Nb", 0.4206, 0.8741, 0.9307], ["O", 0.4617, 0.1248, 0.5637], ["O", 0.0994, 0.0473, 0.4476], ["Nb", 0.5079, 0.3685, 0.4991], ["O", 0.6219, 0.1602, 0.9717], ["O", 0.6864, 0.8104, 0.8063], ["Nb", 0.4402, 0.8371, 0.4953], ["Nb", 0.181, 0.9971, 0.491], ["O", 0.5035, 0.997, 0.4773], ["O", 0.3372, 0.8995, 0.4441], ["Y", 0.1609, 0.67, 0.5158], ["O", 0.9117, 0.7333, 0.8299], ["O", 0.5028, 0.5993, 0.7614], ["O", 0.8751, 0.9013, 0.4481], ["O", 0.0546, 0.6164, 0.886], ["Nb", 0.2994, 0.3432, 0.8213], ["O", 0.8996, 0.2717, 0.9641], ["O", 0.5333, 0.9983, 0.7951], ["O", 0.4396, 0.4931, 0.5273], ["O", 0.8467, 0.2749, 0.8269], ["O", 0.7711, 0.9101, 0.6997], ["Nb", 0.4232, 0.121, 0.5093], ["Nb", 0.501, 0.7204, 0.6272], ["O", 0.3438, 0.0618, 0.672], ["Y", 0.1028, 0.167, 0.5793], ["O", 0.1344, 0.1493, 0.7237], ["Nb", 0.599, 0.589, 0.9252], ["Nb", 0.5566, 0.5145, 0.8087], ["O", 0.7715, 0.5093, 0.54], ["Nb", 0.0015, 0.8644, 0.8064], ["O", 0.4288, 0.2768, 0.9457], ["O", 0.2179, 0.1934, 0.8128], ["O", 0.9734, 0.4019, 0.8961], ["O", 0.325, 0.7233, 0.4908], ["Y", 0.3814, 0.996, 0.6038], ["O", 0.1929, 0.4483, 0.8314], ["Nb", 0.4737, 0.0286, 0.8416], ["O", 0.1233, 0.0976, 0.8863], ["O", 0.7233, 0.478, 0.9493], ["O", 0.1387, 0.8483, 0.4944], ["O", 0.3354, 0.9765, 0.5246], ["O", 0.9538, 0.2951, 0.7546], ["Nb", 0.8571, 0.1124, 0.8196], ["O", 0.7005, 0.3827, 0.7659], ["Y", 0.54, 0.2574, 0.6029]]}, "structure_after_r2scan": {"lattice_angstrom": [[11.782, 0.0, 0.0], [0.0, 11.782, 0.0], [0.0, 0.0, 34.471]], "sites_fractional": [["Ga", 0.971, 0.9713, 0.4231], ["In", 0.2771, 0.2659, 0.4287], ["Ga", 0.0306, 0.5428, 0.4267], ["In", 0.2415, 0.762, 0.4273], ["Ga", 0.4683, 0.9826, 0.4227], ["In", 0.7534, 0.2529, 0.4269], ["Ga", 0.49, 0.49, 0.4206], ["In", 0.7425, 0.7822, 0.446], ["As", 0.1145, 0.3753, 0.3905], ["As", 0.3851, 0.1306, 0.382], ["As", 0.1046, 0.8673, 0.3806], ["As", 0.3838, 0.6342, 0.3859], ["As", 0.6197, 0.3726, 0.3824], ["As", 0.8816, 0.1249, 0.3843], ["As", 0.6133, 0.8686, 0.3879], ["As", 0.8794, 0.6445, 0.3902], ["Ga", 0.0006, 0.251, 0.3429], ["In", 0.2456, 0.9982, 0.3423], ["Ga", 0.9924, 0.7436, 0.3405], ["In", 0.2491, 0.4991, 0.344], ["Ga", 0.5031, 0.2501, 0.3398], ["In", 0.7442, 0.9964, 0.3431], ["Ga", 0.5024, 0.7507, 0.3419], ["In", 0.7605, 0.5093, 0.3439], ["As", 0.1151, 0.125, 0.2991], ["As", 0.385, 0.375, 0.2991], ["As", 0.1151, 0.625, 0.2991], ["As", 0.385, 0.875, 0.2991], ["As", 0.6151, 0.125, 0.2991], ["As", 0.885, 0.375, 0.2991], ["As", 0.6151, 0.625, 0.2991], ["As", 0.885, 0.875, 0.2991], ["Ga", 0.0, 0.0, 0.2563], ["In", 0.25, 0.25, 0.2563], ["Ga", 0.0, 0.5, 0.2563], ["In", 0.25, 0.75, 0.2563], ["Ga", 0.5, 0.0, 0.2563], ["In", 0.75, 0.25, 0.2563], ["Ga", 0.5, 0.5, 0.2563], ["In", 0.75, 0.75, 0.2563], ["As", 0.1151, 0.375, 0.2136], ["As", 0.385, 0.125, 0.2136], ["As", 0.1151, 0.875, 0.2136], ["As", 0.385, 0.625, 0.2136], ["As", 0.6151, 0.375, 0.2136], ["As", 0.885, 0.125, 0.2136], ["As", 0.6151, 0.875, 0.2136], ["As", 0.885, 0.625, 0.2136], ["Ga", 0.0, 0.25, 0.1709], ["In", 0.25, 0.0, 0.1709], ["Ga", 0.0, 0.75, 0.1709], ["In", 0.25, 0.5, 0.1709], ["Ga", 0.5, 0.25, 0.1709], ["In", 0.75, 0.0, 0.1709], ["Ga", 0.5, 0.75, 0.1709], ["In", 0.75, 0.5, 0.1709], ["As", 0.1151, 0.125, 0.1282], ["As", 0.385, 0.375, 0.1282], ["As", 0.1151, 0.625, 0.1282], ["As", 0.385, 0.875, 0.1282], ["As", 0.6151, 0.125, 0.1282], ["As", 0.885, 0.375, 0.1282], ["As", 0.6151, 0.625, 0.1282], ["As", 0.885, 0.875, 0.1282], ["Ga", 0.0011, 0.9937, 0.0846], ["In", 0.248, 0.2531, 0.0836], ["Ga", 0.9964, 0.4993, 0.0831], ["In", 0.2459, 0.7582, 0.0871], ["Ga", 0.4968, 0.0011, 0.0841], ["In", 0.7463, 0.254, 0.0841], ["Ga", 0.5036, 0.4919, 0.0869], ["In", 0.7537, 0.7529, 0.0844], ["As", 0.1054, 0.3672, 0.0383], ["As", 0.3798, 0.1272, 0.0384], ["As", 0.1235, 0.8768, 0.039], ["As", 0.3845, 0.6237, 0.0515], ["As", 0.607, 0.3747, 0.039], ["As", 0.876, 0.1126, 0.0443], ["As", 0.6181, 0.8812, 0.0417], ["As", 0.8974, 0.6403, 0.039], ["Ga", 0.0003, 0.2109, 0.9992], ["In", 0.2286, 0.0256, 0.9929], ["Ga", 0.0362, 0.7465, 0.9899], ["In", 0.2332, 0.5282, 0.008], ["Ga", 0.5028, 0.2337, 0.9923], ["In", 0.7164, 0.0366, 0.9963], ["Ga", 0.5073, 0.7323, 0.0092], ["In", 0.7376, 0.5278, 0.0054], ["Y", 0.5709, 0.2367, 0.7837], ["O", 0.7937, 0.0025, 0.9407], ["O", 0.2994, 0.8002, 0.8973], ["O", 0.1364, 0.9308, 0.7902], ["O", 0.9894, 0.1423, 0.6367], ["Y", 0.7889, 0.3062, 0.539], ["O", 0.2906, 0.5501, 0.8968], ["O", 0.0705, 0.7303, 0.7778], ["Nb", 0.8456, 0.1398, 0.6141], ["O", 0.5791, 0.916, 0.9441], ["Nb", 0.4458, 0.7056, 0.7301], ["O", 0.0152, 0.1234, 0.8073], ["Nb", 0.0543, 0.5108, 0.9281], ["O", 0.7344, 0.8415, 0.8792], ["O", 0.7026, 0.6236, 0.8884], ["O", 0.475, 0.5994, 0.8403], ["O", 0.0357, 0.9175, 0.855], ["O", 0.0773, 0.1003, 0.9711], ["O", 0.9432, 0.5049, 0.4698], ["O", 0.1503, 0.6178, 0.4514], ["Nb", 0.8828, 0.585, 0.5111], ["O", 0.5205, 0.2418, 0.657], ["Nb", 0.751, 0.7144, 0.8414], ["Nb", 0.1558, 0.0464, 0.8385], ["O", 0.6213, 0.0386, 0.706], ["O", 0.165, 0.8799, 0.7086], ["O", 0.9245, 0.5052, 0.958], ["O", 0.5358, 0.6183, 0.5872], ["O", 0.5339, 0.2253, 0.4824], ["O", 0.7229, 0.1108, 0.7872], ["O", 0.4978, 0.9013, 0.8765], ["O", 0.8335, 0.0506, 0.8667], ["O", 0.6075, 0.3579, 0.5406], ["O", 0.0041, 0.8447, 0.9519], ["O", 0.1087, 0.0396, 0.5289], ["Y", 0.5509, 0.6439, 0.523], ["O", 0.4011, 0.797, 0.9774], ["O", 0.7381, 0.255, 0.6065], ["Nb", 0.6755, 0.9658, 0.9051], ["O", 0.2722, 0.6696, 0.7246], ["O", 0.2152, 0.0373, 0.6108], ["O", 0.4598, 0.6467, 0.6769], ["O", 0.3501, 0.3359, 0.8722], ["O", 0.4225, 0.3907, 0.7922], ["O", 0.9002, 0.1516, 0.5645], ["O", 0.7329, 0.2942, 0.8997], ["Nb", 0.2091, 0.7927, 0.7497], ["O", 0.4857, 0.6948, 0.9123], ["O", 0.8761, 0.9467, 0.7889], ["O", 0.3701, 0.4932, 0.9705], ["O", 0.5536, 0.8151, 0.7225], ["Y", 0.0746, 0.5881, 0.8257], ["O", 0.7517, 0.6693, 0.4973], ["O", 0.3296, 0.9933, 0.9433], ["O", 0.3972, 0.3869, 0.448], ["O", 0.7021, 0.5762, 0.8144], ["O", 0.3607, 0.8219, 0.7632], ["Y", 0.983, 0.9961, 0.9229], ["O", 0.2147, 0.5374, 0.5547], ["O", 0.5688, 0.5103, 0.4697], ["O", 0.388, 0.3894, 0.6013], ["O", 0.3792, 0.8053, 0.6175], ["Nb", 0.3377, 0.4075, 0.9281], ["O", 0.5086, 0.4585, 0.9097], ["O", 0.6071, 0.6419, 0.9794], ["O", 0.9988, 0.6725, 0.5287], ["O", 0.1783, 0.3997, 0.9384], ["O", 0.4699, 0.188, 0.7358], ["Y", 0.6804, 0.9291, 0.7582], ["Nb", 0.3437, 0.6691, 0.8695], ["Nb", 0.8374, 0.3667, 0.9293], ["O", 0.3671, 0.2953, 0.5213], ["Nb", 0.4835, 0.1215, 0.6876], ["O", 0.3075, 0.0006, 0.843], ["O", 0.1204, 0.6196, 0.9713], ["O", 0.5309, 0.0051, 0.6411], ["Nb", 0.8441, 0.3765, 0.7861], ["O", 0.177, 0.2995, 0.5678], ["O", 0.2911, 0.1405, 0.4751], ["Y", 0.5507, 0.2748, 0.8883], ["O", 0.7909, 0.2784, 0.4814], ["O", 0.1988, 0.3383, 0.7615], ["O", 0.506, 0.8397, 0.5492], ["O", 0.2447, 0.6808, 0.829], ["O", 0.7746, 0.004, 0.6281], ["O", 0.5991, 0.0868, 0.8776], ["O", 0.9274, 0.4986, 0.7997], ["O", 0.6295, 0.7918, 0.6393], ["O", 0.5732, 0.7889, 0.4762], ["Nb", 0.0987, 0.2264, 0.7644], ["Nb", 0.6712, 0.9305, 0.6642], ["O", 0.4611, 0.1845, 0.8332], ["O", 0.5948, 0.3743, 0.8352], ["Y", 0.1651, 0.0327, 0.6732], ["Nb", 0.2932, 0.4044, 0.56], ["Nb", 0.4143, 0.869, 0.93], ["O", 0.473, 0.135, 0.5632], ["O", 0.0927, 0.0459, 0.4477], ["Nb", 0.5011, 0.3855, 0.4977], ["O", 0.6173, 0.1563, 0.9704], ["O", 0.6829, 0.7983, 0.805], ["Nb", 0.4479, 0.8605, 0.5], ["Nb", 0.1883, 0.9981, 0.4866], ["O", 0.5069, 0.0157, 0.4765], ["O", 0.3484, 0.9008, 0.4461], ["Y", 0.1781, 0.6678, 0.512], ["O", 0.9092, 0.728, 0.8304], ["O", 0.5106, 0.593, 0.7601], ["O", 0.8679, 0.9, 0.4524], ["O", 0.0497, 0.6091, 0.8876], ["Nb", 0.2971, 0.336, 0.8201], ["O", 0.89, 0.2611, 0.9648], ["O", 0.5302, 0.9907, 0.7945], ["O", 0.4241, 0.4957, 0.5277], ["O", 0.8425, 0.2716, 0.8267], ["O", 0.7691, 0.8857, 0.702], ["Nb", 0.4269, 0.1341, 0.5088], ["Nb", 0.4959, 0.7093, 0.6279], ["O", 0.3394, 0.0657, 0.6766], ["Y", 0.0992, 0.1418, 0.5792], ["O", 0.1192, 0.14, 0.7221], ["Nb", 0.5937, 0.5845, 0.9251], ["Nb", 0.5582, 0.5075, 0.8081], ["O", 0.8382, 0.4788, 0.5471], ["Nb", 0.9972, 0.8582, 0.8066], ["O", 0.4241, 0.2763, 0.9457], ["O", 0.2121, 0.1881, 0.8116], ["O", 0.9671, 0.3937, 0.898], ["O", 0.3666, 0.7204, 0.5013], ["Y", 0.3911, 0.9806, 0.5971], ["O", 0.1903, 0.4416, 0.8287], ["Nb", 0.47, 0.0224, 0.8407], ["O", 0.1179, 0.0924, 0.8858], ["O", 0.7128, 0.4681, 0.9488], ["O", 0.1687, 0.8409, 0.4845], ["O", 0.3422, 0.9862, 0.5255], ["O", 0.948, 0.2941, 0.7551], ["Nb", 0.8531, 0.1079, 0.8191], ["O", 0.6949, 0.382, 0.7671], ["Y", 0.539, 0.284, 0.5975]]}, "definitions": "The barrier for holes is the channel's valence edge less the insulator's, and that for electrons is the insulator's conduction edge less the channel's. By our own rule, the glass's valence edge passes over one filled level for every 20 anions, which in oxides usually puts it 0.2 to 0.7 eV under the highest, and with nitrogen can put it further. Its conduction edge passes over up to as many empty levels that are spread over fewer than ten atoms.", "run_times": ["r²SCAN and HSE06 on the channel's crystal in our DFT code (8 atoms): 279 s on 16 vCPUs (AMD EPYC).", "melt, quench and vibrations of the glass with PET-MAD, 6 runs (96 atoms): 1,272 to 2,808 s each on 4 vCPUs (AMD EPYC, Intel Xeon).", "r²SCAN relaxation of the glass in our DFT code, 6 runs (96 atoms): 210 to 932 s each on 16 vCPUs (AMD EPYC, Intel Xeon).", "levels of the glass in our DFT code, once with HSE06 and twice with dielectric-dependent PBE0, 6 runs (96 atoms): 235 to 480 s each on 16 vCPUs (AMD EPYC, Intel Xeon).", "melt and quench of the insulator on the channel with PET-MAD, 10 runs (228 atoms): 1,077 to 1,398 s each on 16 vCPUs (AMD EPYC).", "r²SCAN relaxation of the stack in our DFT code, 10 runs (228 atoms): 304 to 681 s each on 16 vCPUs (AMD EPYC, Intel Xeon)."]}